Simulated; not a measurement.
{"material": "amorphous Hf₀.₉Zr₀.₁O₂ on 4H-SiC", "family": "amorphous insulators on GaN and silicon carbide", "design": {"channel": "4H-SiC", "host": "Hf", "guest": "Zr", "share": 0.1, "nitrogen": 0}, "what": "one cell of amorphous Hf₀.₉Zr₀.₁O₂", "formula": "Hf30Zr3O66", "method": "Quenched from the melt with the learned potential PET-MAD, which also gave the vibrations, and relaxed with its cell in r²SCAN (our DFT code). The gap with vibrations is from one snapshot, so its difference from the gap at rest is noisy. A gap is at Γ. It passes over one filled level for every 20 anions, and up to as many empty ones that are spread over fewer than ten atoms. The optical permittivity is from r²SCAN in VASP.", "check_against_measurements": {"summary": "Barriers for holes were compared with 18 photoemission values from three groups, mostly of simple oxides on GaN. A change of insulator within one group's values was 0.63 eV off, against 1.03 eV for predicting no change, but among the metal oxides alone it was hardly better than predicting no change. Barriers for electrons failed the same check (1.6 eV off, no better than no change), and oxynitrides, the interface's own dipole and the other properties are unchecked.", "properties": {"barrier for holes": {"bar": "missed, with an error in a change of 0.63 eV, where 0.5 was allowed and predicting no change gives 1.03", "least_change_taken_as_resolved": "0.65 eV"}}, "failed": {"barrier for electrons": "an error in a change of 1.63 eV, against a bar of 0.50 and 1.60 for predicting no change"}}, "known_limit": "Against 12 measured cases on GaN and SiC, ten of this method's conduction edges were within about 0.8 eV, as often high as low. MgO's was about 3 eV too low, and that of an oxide of Al and Ti 1.5 eV too high. So a change in the barrier for electrons between insulators was no better than predicting none.", "caveats": ["By our own rule, a cell is partly crystallised if its cations' strongest Bragg peak is over half a perfect crystal's. Glassy ones have 0.15 to 0.4 of it, and some lie between.", "The hybrid's gaps of these glasses can miss those of real films by about 2 eV either way. Silica's is 9.9 eV against a measured 8.9 (Afanas'ev and Stesmans, 2000), and MgO's barriers on GaN are 2.3 eV for holes and 0.1 for electrons, against a measured 1.2 and 2.8 (Supardan and colleagues, 2019)."], "quench_ps": 14.4, "partly_crystallised": false, "density_g_cm3": 8.118, "optical_permittivity_zz": 3.935, "gap_ev": {"r2scan": 4.618, "hse06": 5.693, "dielectric_dependent_pbe0": 6.49, "dielectric_dependent_pbe0_with_vibrations": 5.868}, "cations": {"Hf": {"anions_around": 6.333, "median_bond_angstrom": 2.091}, "Zr": {"anions_around": 7.0, "median_bond_angstrom": 2.165}}, "largest_force_left_ev_angstrom": 0.052, "structure_from_learned_potential": {"lattice_angstrom": [[11.136, 0.0, 0.0], [0.0, 11.136, 0.0], [0.0, 0.0, 11.136]], "sites_fractional": [["Hf", 0.7249, 0.9536, 0.4769], ["O", 0.2515, 0.2614, 0.3613], ["O", 0.1896, 0.0703, 0.9779], ["O", 0.0885, 0.7425, 0.1981], ["Hf", 0.8036, 0.1969, 0.3365], ["Hf", 0.9333, 0.46, 0.4263], ["Hf", 0.4016, 0.3316, 0.7815], ["Hf", 0.1199, 0.2624, 0.6362], ["O", 0.9826, 0.1805, 0.9612], ["O", 0.509, 0.663, 0.9492], ["O", 0.6894, 0.0283, 0.0095], ["Hf", 0.8039, 0.5415, 0.7021], ["O", 0.5318, 0.8857, 0.1532], ["O", 0.5599, 0.8458, 0.8363], ["O", 0.2965, 0.833, 0.8887], ["Hf", 0.0154, 0.573, 0.1707], ["Hf", 0.5572, 0.0171, 0.7855], ["O", 0.9233, 0.4834, 0.8304], ["Hf", 0.7217, 0.9114, 0.155], ["O", 0.9583, 0.1698, 0.6879], ["O", 0.6972, 0.1272, 0.7358], ["O", 0.5168, 0.2251, 0.8762], ["O", 0.7715, 0.289, 0.9524], ["O", 0.3918, 0.4437, 0.1894], ["O", 0.1351, 0.0482, 0.2186], ["Hf", 0.0207, 0.0293, 0.0832], ["O", 0.2947, 0.8976, 0.1096], ["O", 0.1326, 0.1191, 0.5275], ["Hf", 0.9888, 0.9999, 0.5841], ["Hf", 0.3945, 0.8339, 0.2642], ["Hf", 0.6802, 0.246, 0.6049], ["O", 0.4581, 0.4997, 0.8008], ["O", 0.847, 0.8938, 0.591], ["O", 0.4068, 0.469, 0.4621], ["Hf", 0.1002, 0.5086, 0.9129], ["Hf", 0.4493, 0.8337, 0.9916], ["O", 0.0558, 0.9166, 0.4265], ["Hf", 0.6242, 0.1911, 0.019], ["O", 0.5113, 0.2919, 0.6297], ["O", 0.3917, 0.1016, 0.4796], ["Hf", 0.2104, 0.043, 0.383], ["O", 0.1095, 0.9477, 0.7071], ["O", 0.5752, 0.477, 0.0619], ["O", 0.5165, 0.2811, 0.3593], ["O", 0.8999, 0.3488, 0.2801], ["Zr", 0.3797, 0.5406, 0.016], ["Hf", 0.3809, 0.2936, 0.4864], ["O", 0.8452, 0.5075, 0.0988], ["O", 0.0458, 0.3852, 0.0442], ["O", 0.6971, 0.2868, 0.1758], ["O", 0.6337, 0.5223, 0.3431], ["O", 0.5353, 0.9214, 0.3961], ["Hf", 0.2278, 0.3821, 0.2258], ["O", 0.0671, 0.8894, 0.9786], ["O", 0.6355, 0.58, 0.6268], ["Hf", 0.896, 0.2867, 0.8152], ["Hf", 0.9581, 0.8119, 0.3139], ["O", 0.0229, 0.6444, 0.9953], ["O", 0.3632, 0.0326, 0.269], ["O", 0.7143, 0.6314, 0.8372], ["O", 0.3893, 0.9933, 0.7068], ["O", 0.901, 0.148, 0.1786], ["O", 0.3597, 0.7012, 0.1078], ["O", 0.7689, 0.366, 0.7097], ["O", 0.435, 0.0198, 0.9496], ["O", 0.2505, 0.1801, 0.7929], ["Hf", 0.1762, 0.759, 0.0246], ["O", 0.4552, 0.7331, 0.611], ["Hf", 0.4303, 0.9057, 0.5487], ["Hf", 0.7085, 0.5925, 0.015], ["O", 0.2947, 0.8826, 0.4214], ["Hf", 0.5669, 0.4068, 0.2343], ["O", 0.0914, 0.4701, 0.3055], ["Hf", 0.1612, 0.2454, 0.9424], ["O", 0.2391, 0.6197, 0.9007], ["O", 0.2845, 0.3411, 0.6347], ["O", 0.7765, 0.8453, 0.3389], ["Hf", 0.3332, 0.0787, 0.0973], ["O", 0.282, 0.3893, 0.9191], ["O", 0.7906, 0.3266, 0.4724], ["Hf", 0.2388, 0.9865, 0.8151], ["O", 0.8727, 0.0749, 0.4469], ["O", 0.9254, 0.6308, 0.3205], ["O", 0.4479, 0.6952, 0.3503], ["O", 0.4916, 0.1714, 0.1436], ["O", 0.7189, 0.7451, 0.0905], ["O", 0.5971, 0.9454, 0.6177], ["O", 0.9083, 0.9088, 0.1642], ["Hf", 0.5402, 0.6618, 0.7631], ["O", 0.0779, 0.3403, 0.8035], ["O", 0.0429, 0.3772, 0.5354], ["Hf", 0.5216, 0.1015, 0.3269], ["O", 0.1963, 0.5295, 0.1021], ["O", 0.6895, 0.0591, 0.2646], ["Zr", 0.5237, 0.5937, 0.4695], ["O", 0.2424, 0.2444, 0.1087], ["O", 0.6536, 0.1301, 0.467], ["Zr", 0.8837, 0.3121, 0.0998], ["O", 0.8901, 0.5752, 0.5579]]}, "structure_after_r2scan": {"lattice_angstrom": [[10.97, 0.252, -0.154], [0.252, 11.578, -0.269], [-0.154, -0.269, 10.78]], "sites_fractional": [["Hf", 0.7266, 0.9685, 0.4827], ["O", 0.229, 0.3445, 0.3716], ["O", 0.175, 0.0619, 0.9657], ["O", 0.0789, 0.7614, 0.2025], ["Hf", 0.7897, 0.2007, 0.332], ["Hf", 0.8834, 0.4881, 0.3929], ["Hf", 0.3858, 0.3034, 0.7916], ["Hf", 0.0862, 0.291, 0.6176], ["O", 0.9724, 0.174, 0.9612], ["O", 0.5187, 0.6566, 0.943], ["O", 0.689, 0.0307, 0.9855], ["Hf", 0.8491, 0.5067, 0.6907], ["O", 0.5395, 0.8768, 0.1481], ["O", 0.5798, 0.8534, 0.8679], ["O", 0.2845, 0.8281, 0.8783], ["Hf", 0.0108, 0.6027, 0.1715], ["Hf", 0.5731, 0.0067, 0.8065], ["O", 0.9973, 0.5611, 0.7635], ["Hf", 0.7224, 0.9145, 0.1426], ["O", 0.9725, 0.157, 0.6833], ["O", 0.7087, 0.1302, 0.7304], ["O", 0.5143, 0.2, 0.8851], ["O", 0.7542, 0.2785, 0.9639], ["O", 0.3825, 0.4238, 0.1744], ["O", 0.1484, 0.0558, 0.217], ["Hf", 0.0154, 0.0358, 0.0885], ["O", 0.2921, 0.8791, 0.1096], ["O", 0.1214, 0.1429, 0.5062], ["Hf", 0.0074, 0.0114, 0.5676], ["Hf", 0.4181, 0.825, 0.2705], ["Hf", 0.6643, 0.2801, 0.6021], ["O", 0.4551, 0.4618, 0.8401], ["O", 0.8879, 0.8829, 0.5308], ["O", 0.4674, 0.4843, 0.4278], ["Hf", 0.108, 0.5099, 0.9014], ["Hf", 0.445, 0.8225, 0.9829], ["O", 0.0815, 0.9293, 0.4124], ["Hf", 0.6165, 0.183, 0.0468], ["O", 0.487, 0.2871, 0.6357], ["O", 0.3607, 0.1514, 0.4516], ["Hf", 0.2253, 0.0334, 0.391], ["O", 0.1317, 0.9512, 0.6853], ["O", 0.5747, 0.5019, 0.0928], ["O", 0.5134, 0.283, 0.3607], ["O", 0.8919, 0.3385, 0.2881], ["Zr", 0.3823, 0.5404, 0.0297], ["Hf", 0.3714, 0.3302, 0.479], ["O", 0.8471, 0.5076, 0.1061], ["O", 0.0489, 0.3829, 0.0442], ["O", 0.6797, 0.299, 0.1862], ["O", 0.6904, 0.5221, 0.3302], ["O", 0.5454, 0.9453, 0.4133], ["Hf", 0.2006, 0.391, 0.2011], ["O", 0.0412, 0.8909, 0.9796], ["O", 0.6232, 0.4744, 0.635], ["Hf", 0.8491, 0.2033, 0.8139], ["Hf", 0.9456, 0.8321, 0.3329], ["O", 0.0199, 0.6446, 0.9915], ["O", 0.3709, 0.0077, 0.2701], ["O", 0.7306, 0.5703, 0.8402], ["O", 0.4125, 0.971, 0.6975], ["O", 0.891, 0.157, 0.1715], ["O", 0.393, 0.6911, 0.1385], ["O", 0.8003, 0.3417, 0.7232], ["O", 0.417, 0.0052, 0.9476], ["O", 0.2598, 0.1741, 0.795], ["Hf", 0.158, 0.7703, 0.0183], ["O", 0.5145, 0.6948, 0.638], ["Hf", 0.4753, 0.8554, 0.5562], ["Hf", 0.7068, 0.5964, 0.028], ["O", 0.3233, 0.8805, 0.4411], ["Hf", 0.555, 0.42, 0.2569], ["O", 0.0511, 0.4806, 0.2925], ["Hf", 0.1458, 0.2402, 0.9333], ["O", 0.2464, 0.6178, 0.9108], ["O", 0.2581, 0.349, 0.636], ["O", 0.757, 0.8679, 0.3261], ["Hf", 0.3148, 0.0666, 0.1011], ["O", 0.263, 0.3824, 0.9226], ["O", 0.7542, 0.336, 0.4631], ["Hf", 0.2598, 0.9854, 0.8054], ["O", 0.8683, 0.0836, 0.4432], ["O", 0.9127, 0.6597, 0.3285], ["O", 0.5137, 0.729, 0.4014], ["O", 0.4666, 0.1595, 0.1476], ["O", 0.7488, 0.7491, 0.0847], ["O", 0.6344, 0.9227, 0.6351], ["O", 0.9065, 0.9315, 0.1793], ["Hf", 0.5537, 0.5821, 0.7717], ["O", 0.0543, 0.3396, 0.7996], ["O", 0.9713, 0.4154, 0.55], ["Hf", 0.5084, 0.1098, 0.3354], ["O", 0.1929, 0.5469, 0.1186], ["O", 0.6743, 0.0792, 0.2369], ["Zr", 0.6017, 0.5896, 0.4829], ["O", 0.2279, 0.2344, 0.1069], ["O", 0.6484, 0.1379, 0.4769], ["Zr", 0.8817, 0.3214, 0.099], ["O", 0.7957, 0.5897, 0.541]]}, "run_times": ["r²SCAN and HSE06 on the channel's crystal in our DFT code (8 atoms): 8 s on 16 vCPUs (Intel Xeon).", "melt, quench and vibrations of the glass with PET-MAD, 6 runs (99 atoms): 1,699 to 2,197 s each on 4 vCPUs (AMD EPYC).", "r²SCAN relaxation of the glass in our DFT code, 6 runs (99 atoms): 256 to 1,039 s each on 16 vCPUs (AMD EPYC, Intel Xeon).", "levels of the glass in our DFT code, once with HSE06 and twice with dielectric-dependent PBE0, 6 runs (99 atoms): 452 to 1,726 s each on 16 vCPUs (AMD EPYC, Intel Xeon).", "melt and quench of the insulator on the channel with PET-MAD, 10 runs (273 atoms): 716 to 1,701 s each on 16 vCPUs (AMD EPYC, Intel Xeon).", "r²SCAN relaxation of the stack in our DFT code, 10 runs (369 atoms): 267 to 666 s each on 16 vCPUs (AMD EPYC, Intel Xeon)."]}